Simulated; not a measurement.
{"formula": "NaBiPd2F8", "space_group": "I422", "property": "relaxed structure and formation energy", "method": {"name": "r²SCAN", "program": "dft", "known_error": "On oxides and halides in our tests, it missed measured formation enthalpies by 0.07 eV per atom and volumes by 1% on average. Its competing phases and elements may have used any of our builds. Put on one zero, their energies agreed within 0.13 meV per atom in nine of ten, but about one magnetic run in fifty ended in another state."}, "notes": ["A learned potential took the relaxation's first steps, and DFT finished it. No distortion of lower symmetry was looked for, except any that an order of spins or orbitals brings, so the crystal may be unstable against one.", "The values with spin–orbit coupling rest on a further run, with no atom moved. All the others leave it out. In our tests on four compounds of Pb, formation energies lay 0.12 eV per atom below measured enthalpies on average without the coupling, and 0.03 below with it.", "The hull is built from a list of measured and predicted phases of these elements, in the same method. Most of those were relaxed by a learned potential and then loosely by DFT, which in a few left the potential's cell as it was.", "In our tests the cohesive energies of 22 transition metals missed by 0.4 eV per atom on average, and a compound carries its elements' errors in proportion.", "Without spin–orbit coupling, which lowers free atoms of Tl, Pb, Bi and Po, the cohesive energy is too high.", "Through its 8 F, Na shares edges with 4 Bi, and corners with 8 Pd. Through its 8 F, Bi shares edges with 4 Na, and corners with 8 Pd. Through its 4 F, Pd shares corners with 4 Na and 4 Bi.", "Our list of phases has no other structure of this formula, so none was compared.", "Without spin–orbit coupling, the gap in r²SCAN of a compound of Pb, Bi or Po can be far wider than the real one, as it is in PbTe and Bi₂Te₃.", "With spin–orbit coupling a gap in r²SCAN is usually too narrow, so it needn't be nearer the real one than the gap without."], "structure": {"cell": {"a": 5.578, "c": 10.611}, "sites": [["Na", "2a", 0, 0, 0], ["Bi", "2b", 0, 0, 0.5], ["Pd", "4d", 0, 0.5, 0.25], ["F", "16k", 0.1718, 0.3196, 0.6158]], "relaxed_in": "r²SCAN", "before_relaxation": {"source": "a calculated one, made by putting other elements into a structure from the Materials Project or the Crystallography Open Database and relaxing it with the learned potential PET-OMat", "space_group": "I422", "cell": {"a": 5.688, "c": 10.725}, "sites": [["Na", "2a", 0, 0, 0], ["Bi", "2b", 0, 0, 0.5], ["Pd", "4d", 0, 0.5, 0.25], ["F", "16k", 0.1678, 0.3184, 0.616]]}}, "values": {"formation_energy_eV_per_atom": -2.072, "energy_above_hull_meV_per_atom": 16, "cohesive_energy_eV_per_atom": 3.62, "band_gap_eV": 1.32, "gap_is_direct": false, "least_direct_gap_eV": 1.4, "density_g_per_cm3": 6.0, "volume_Å3_per_atom": 13.75, "magnetic_order": "none", "formation_energy_with_spin_orbit_eV_per_atom": -2.023, "band_gap_with_spin_orbit_eV": 1.14, "least_direct_gap_with_spin_orbit_eV": 1.21, "dimensions_of_bonding": 3, "is_polar": false, "nearest_neighbours_Å": {"Pd–F": 1.99, "Bi–F": 2.37, "Na–F": 2.42}, "neighbours": {"Na": "8 F at 2.42 Å", "Bi": "8 F at 2.37 Å [BiF₈ square antiprism]", "Pd": "4 F at 1.99 Å [PdF₄ square]", "F": "1 Pd at 1.99 Å, 1 Bi at 2.37 Å and 1 Na at 2.42 Å"}, "shortest_distances_of_other_pairs_Å": {"Na–Pd": 3.85, "Bi–Pd": 3.85, "Na–Bi": 3.94, "Pd–Pd": 3.94}, "lowest_mixture_of_other_formulas": [{"formula": "PdF2", "space_group": "Pa-3", "share_of_atoms": 0.5, "formation_energy_eV_per_atom": -1.412, "structure_is_from": "the Materials Project"}, {"formula": "NaBiF4", "space_group": "P3", "share_of_atoms": 0.5, "formation_energy_eV_per_atom": -2.763, "structure_is_from": "our own calculations"}], "energy_above_that_mixture_meV_per_atom": 16}, "notes_on_the_results": {"notes": ["The formation energy is relative to bcc Na, rhombohedral Bi, fcc Pd (ferromagnetic in r²SCAN, unlike the real metal; the moments lower that metal by about 10 meV per Pd atom) and F₂ molecules.", "The PdF₂ in the mixture lies 2 meV per atom below its usual form, which is in space group P4_2/mnm (COD 2310524).", "No moments survive from a start with parallel spins.", "The band gap is indirect, from the zone-boundary point k = (0.5, 0.5, 0) to Γ. The least direct gap lies at Γ. Here k is in the reciprocal axes of the conventional cell."]}, "run_times": {"relaxation_and_ground_state": ["The learned potential PET-MAD, first guess at the structure, which DFT may not use (12 atoms): 8 s on 4 vCPUs (AMD EPYC).", "r²SCAN single point, 3 runs (12 atoms): from 7 s (32 k-points) to 21 s (75 k-points, spin-polarised) on 4 vCPUs (Intel Xeon), summing to 48 s.", "r²SCAN relaxation (12 atoms, 75 k-points, 6 steps): 19 s on 4 vCPUs (Intel Xeon).", "r²SCAN single point with band energies, 3 runs (12 atoms, 75 k-points): from 16 s (bands at 17 k-points) to 31 s (bands at 62 k-points) on 4 vCPUs (Intel Xeon), summing to 63 s.", "r²SCAN+SOC single point with band energies (12 atoms, 32 k-points, bands at 9 k-points): 16 s on 4 vCPUs (Intel Xeon).", "r²SCAN+SOC single point with band energies (12 atoms, 32 k-points, with a search for the band edges over many further k-points): 18 s on 16 vCPUs (Intel Xeon).", "Together these used 15 vCPU-minutes."]}}